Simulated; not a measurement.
{"formula": "Ca4Pd4Si3", "space_group": "C2/c", "property": "relaxed structure and formation energy", "method": {"name": "r²SCAN", "program": "dft", "known_error": "On alloys and other crystals with few anions or none in our tests, it missed measured formation enthalpies by 0.05 eV per atom and volumes by 1.5% on average. Its competing phases and elements may have used one too. Put on one zero, their energies agreed within 0.13 meV per atom in nine of ten, but about one magnetic run in fifty ended in another state."}, "notes": ["A learned potential took the relaxation's first steps, and DFT finished it. No distortion of lower symmetry was looked for, except any that an order of spins or orbitals brings, so the crystal may be unstable against one.", "The hull is built from a list of measured and predicted phases of these elements, in the same method. Most of those were relaxed by a learned potential and then loosely by DFT, which in a few left the potential's cell as it was.", "In our tests the cohesive energies of 22 transition metals missed by 0.4 eV per atom on average, and a compound carries its elements' errors in proportion.", "The states at the Fermi level are averaged over about 0.1 eV.", "A label such as Ca1 counts that element's sites, in the structure's order.", "Our list of phases has no other structure of this formula, so none was compared."], "values": {"formation_energy_eV_per_atom": -0.845, "energy_above_hull_meV_per_atom": 0, "cohesive_energy_eV_per_atom": 4.37, "band_gap_eV": 0.0, "states_at_fermi_level_per_eV_per_atom": 0.35, "unenhanced_sommerfeld_coefficient_mJ_per_K2_per_mol_of_atoms": 0.82, "density_g_per_cm3": 5.09, "volume_Å3_per_atom": 19.87, "magnetic_order": "none", "dimensions_of_bonding": 3, "is_polar": false, "nearest_neighbours_Å": {"Pd–Si": 2.45, "Ca–Pd": 2.93}, "neighbours": {"Ca1": "5 Pd at 2.93 to 3.08 Å, 5 Si at 2.99 to 3.45 Å and 5 Ca at 3.41 to 3.70 Å", "Ca2": "7 Pd at 2.95 to 3.34 Å, 5 Si at 3.01 to 3.55 Å and 4 Ca at 3.49 to 3.70 Å", "Pd1": "3 Si (1 at 2.50, 1 at 2.55 and 1 at 2.58 Å), 1 Pd at 2.91 Å and 6 Ca at 2.93 to 3.09 Å", "Pd2": "3 Si (1 at 2.45 and 2 at 2.47 Å), 6 Ca at 2.95 to 3.34 Å and 1 Pd at 2.96 Å", "Si1": "4 Pd (2 at 2.50 and 2 at 2.55 Å) and 8 Ca at 3.23 to 3.45 Å [distorted icosahedron]", "Si2": "4 Pd (1 at 2.45, 2 at 2.47 and 1 at 2.58 Å) and 5 Ca at 2.99 to 3.14 Å [1 more Ca at 3.55 Å]"}, "shortest_distances_of_other_pairs_Å": {"Si–Si": 3.96}, "lowest_mixture_of_other_formulas": [{"formula": "Ca2Pd2Si", "space_group": "Fdd2", "share_of_atoms": 0.455, "formation_energy_eV_per_atom": -0.829, "structure_is_by_analogy": true}, {"formula": "Ca5Pd6Si6", "space_group": "Im-3m", "share_of_atoms": 0.386, "formation_energy_eV_per_atom": -0.836, "structure_is_by_analogy": true}, {"formula": "Ca3Pd2Si2", "space_group": "Pbcm", "share_of_atoms": 0.159, "formation_energy_eV_per_atom": -0.791, "structure_is_from": "Alexandria"}], "energy_above_that_mixture_meV_per_atom": -20}, "structure": {"cell": {"a": 20.845, "b": 5.68, "c": 7.825, "beta": 109.33}, "sites": [["Ca", "8f", 0.0676, 0.1336, 0.1736], ["Ca", "8f", 0.1695, 0.3754, 0.9068], ["Pd", "8f", 0.0616, 0.364, 0.5245], ["Pd", "8f", 0.2217, 0.1366, 0.3206], ["Si", "4e", 0, 0.6163, 0.25], ["Si", "8f", 0.1721, 0.1324, 0.5669]], "relaxed_in": "r²SCAN", "before_relaxation": {"source": "a calculated one from the Materials Project", "space_group": "C2/c", "cell": {"a": 20.879, "b": 5.691, "c": 7.817, "beta": 109.25}, "sites": [["Ca", "8f", 0.0678, 0.1332, 0.1733], ["Ca", "8f", 0.1696, 0.3751, 0.9067], ["Pd", "8f", 0.0616, 0.3641, 0.5242], ["Pd", "8f", 0.2219, 0.1365, 0.32], ["Si", "4e", 0, 0.6161, 0.25], ["Si", "8f", 0.1721, 0.1331, 0.5666]]}}, "notes_on_the_results": {"notes": ["The formation energy is relative to fcc Ca, fcc Pd (ferromagnetic in r²SCAN, unlike the real metal; the moments lower it by about 10 meV per atom) and diamond Si.", "The relaxed crystal is itself among the listed phases, one from the Materials Project, and the Materials Project or the COD lists a sample in its space group.", "No lower state came from starting with parallel spins."]}, "run_times": {"relaxation_and_ground_state": ["The learned potential PET-MAD, first guess at the structure, which DFT may not use (22 atoms): 11 s on 4 vCPUs (Intel Xeon).", "r²SCAN single point (22 atoms, 24 k-points, spin-polarised): 25 s on 4 vCPUs (AMD EPYC).", "r²SCAN single point, 4 runs (22 atoms): from 9 s (72 k-points, light settings) to 20 s (200 k-points) on 16 vCPUs (AMD EPYC), summing to 63 s.", "r²SCAN relaxation (22 atoms, 96 k-points, 4 steps): 17 s on 16 vCPUs (AMD EPYC).", "r²SCAN single point with band energies (22 atoms, 135 k-points, bands at 156 k-points): 33 s on 16 vCPUs (AMD EPYC).", "Together these used 33 vCPU-minutes."]}}